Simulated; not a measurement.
{"formula": "Tl2CuGeBr5", "space_group": "Cmc2_1", "property": "Bader charges", "method": {"name": "r²SCAN+rVV10, with Bader's analysis of the density", "program": "our DFT code", "known_error": "In our tests on over 100 crystals, our DFT code's and VASP's mean charges of an element differed by 0.01 e in the median, and by about 0.3 e at most, in perchlorates, where our DFT code's match a calculation with all the electrons."}, "notes": ["A Bader charge is not an oxidation state: in a salt it's usually smaller, and in an alloy it also counts how the atoms share the space.", "Our own script averages the atoms' charges, and gives any maximum of the density on a bond between two like atoms of a non-metal or metalloid to those atoms.", "The values leave out spin–orbit coupling.", "The remaining notes are on the crystal's structure and ground state.", "r²SCAN binds monovalent Cu in halides too weakly against divalent Cu and the metal, by 0.3 to 0.5 eV for each Cu atom in our tests against measurement. So it makes the real CuCl, CuBr and CuI unstable, and halides with less Cu too stable.", "r²SCAN+rVV10 puts Cu's and Ag's filled d levels too high, so such a compound's gap is typically 1 to 2 eV too narrow, and can close."], "caution": "The crystal's structure or ground state is in some doubt; see the notes after the results.", "structure": {"cell": {"a": 4.146, "b": 18.444, "c": 13.601}, "sites": [["Tl", "4a", 0, 0.1158, 0], ["Tl", "4a", 0, 0.1218, 0.3596], ["Cu", "4a", 0, 0.4527, 0.2743], ["Ge", "4a", 0, 0.1916, 0.6687], ["Br", "4a", 0, 0.0195, 0.6871], ["Br", "4a", 0, 0.3018, 0.0309], ["Br", "4a", 0, 0.316, 0.3152], ["Br", "4a", 0, 0.331, 0.6799], ["Br", "4a", 0, 0.4949, 0.9389]], "relaxed_in": "r²SCAN+rVV10", "starting_structure": "a calculated one from the Alexandria database"}, "values": {"mean_charges_e": {"Tl": 0.69, "Cu": 0.52, "Ge": 1.01, "Br": -0.58}, "mean_basin_volumes_Å3": {"Tl": 29.6, "Cu": 15.4, "Ge": 18.3, "Br": 33.4}}, "ground_state": {"method": "r²SCAN+rVV10", "program": "our DFT code", "energy_above_hull_meV_per_atom": 23, "magnetic_order": "none"}, "notes_on_the_results": {"notes": ["The remaining notes are on the crystal's structure and ground state.", "The crystal's relaxation moved far from the starting structure."]}, "run_times": {"this_property": ["Our DFT code, r²SCAN+rVV10 single point with Bader charges (18 atoms, 80 k-points): 29 s on 16 vCPUs (Intel Xeon)."]}}